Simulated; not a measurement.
{"series": "A free film of a compound in the phase polar orthorhombic (Pca2₁) with (101) faces, 6 layers of cations thick, at its crystal's own lattice, with 1 × (OH⁻ added on the polarisation's positive face and H⁺ added on its negative one) in the cell", "what_changes": "the compound", "about": "These values are gathered from the members' own records, and the series may have further members that aren't given here. A pair of members is compared in the methods that have both. The methods disagree on it if two put it in opposite orders, each by more than any stated margin, and it's otherwise too close to tell if one is within that margin. Signs are counted likewise. A percentage is null where the mean size is within the margin. Agreement between methods doesn't show that they're right.", "quantities": [{"quantity": "the mean surface energy of its two faces, against free H2O at 0 K, in J/m²", "methods_and_checks": ["Single points, in VASP unless another code is named, on r²SCAN+rVV10 structures that the learned potential PET-MAD searched, at 0 K with static nuclei. One-shot HSE06 is HSE06's energy and levels on r²SCAN+rVV10's orbitals, without self-consistency. It hasn't been checked against measurements. A search with twice the effort, from another seed, found a lower form, by over 0.02 J/m², in 3 of 34 films with an ending or moved ions that keep their phase. The largest gain was 0.09 J/m², or 8% of their mean surface energy. The records give the forms so found, but a film with no such start may have missed as much."], "members": [{"member": "HfO2", "note": "The bare film that its change counts from is only metastable, 0.08 J/m² over one that has left the phase, in r²SCAN+rVV10.", "r²SCAN+rVV10": 1.553, "r²SCAN": 1.337, "PBEsol": 1.252, "LDA": 1.414, "one-shot HSE06": 1.253, "HSE06": 1.249}, {"member": "ZrO2", "note": "The bare film that its change counts from is only metastable, 0.08 J/m² over one that has left the phase, in r²SCAN+rVV10.", "r²SCAN+rVV10": 1.399, "r²SCAN": 1.204, "PBEsol": 1.146, "LDA": 1.308, "one-shot HSE06": 1.156, "HSE06": 1.155}, {"member": "Hf0.5Zr0.5O2", "note": "The bare film that its change counts from is only metastable, 0.07 J/m² over one that has left the phase, in r²SCAN+rVV10.", "r²SCAN+rVV10": 1.466, "r²SCAN": 1.261, "PBEsol": 1.194, "LDA": 1.358, "one-shot HSE06": 1.199, "HSE06": 1.195}], "agreement": {"margin": 0.02, "all methods": {"on_each_member's_sign": {"agree": 3, "disagree": 0}, "on_each_pair's_order": {"agree": 3, "disagree": 0}}, "r²SCAN against r²SCAN+rVV10": {"on_each_member's_sign": {"agree": 3, "disagree": 0}, "on_each_pair's_order": {"agree": 3, "disagree": 0}, "mean_difference": -0.205, "mean_absolute_difference_as_percent_of_the_mean_size": 13.9, "mean_absolute_difference_in_changes_between_members_as_percent_of_their_mean_size": 13.6}, "PBEsol against r²SCAN+rVV10": {"on_each_member's_sign": {"agree": 3, "disagree": 0}, "on_each_pair's_order": {"agree": 3, "disagree": 0}, "mean_difference": -0.275, "mean_absolute_difference_as_percent_of_the_mean_size": 18.7, "mean_absolute_difference_in_changes_between_members_as_percent_of_their_mean_size": 31.2}, "LDA against r²SCAN+rVV10": {"on_each_member's_sign": {"agree": 3, "disagree": 0}, "on_each_pair's_order": {"agree": 3, "disagree": 0}, "mean_difference": -0.113, "mean_absolute_difference_as_percent_of_the_mean_size": 7.7, "mean_absolute_difference_in_changes_between_members_as_percent_of_their_mean_size": 31.2}, "one-shot HSE06 against r²SCAN+rVV10": {"on_each_member's_sign": {"agree": 3, "disagree": 0}, "on_each_pair's_order": {"agree": 3, "disagree": 0}, "mean_difference": -0.27, "mean_absolute_difference_as_percent_of_the_mean_size": 18.3, "mean_absolute_difference_in_changes_between_members_as_percent_of_their_mean_size": 37.0}, "HSE06 against r²SCAN+rVV10": {"on_each_member's_sign": {"agree": 3, "disagree": 0}, "on_each_pair's_order": {"agree": 3, "disagree": 0}, "mean_difference": -0.273, "mean_absolute_difference_as_percent_of_the_mean_size": 18.5, "mean_absolute_difference_in_changes_between_members_as_percent_of_their_mean_size": 39.0}}}, {"quantity": "the film's energy over the compound's usual crystal, against free H2O at 0 K, in meV per cation", "methods_and_checks": ["Single points, in VASP unless another code is named, on r²SCAN+rVV10 structures that the learned potential PET-MAD searched, at 0 K with static nuclei. One-shot HSE06 is HSE06's energy and levels on r²SCAN+rVV10's orbitals, without self-consistency. It hasn't been checked against measurements. A search with twice the effort, from another seed, found a lower form, by over 0.02 J/m², in 3 of 34 films with an ending or moved ions that keep their phase. The largest gain was 0.09 J/m², or 8% of their mean surface energy. The records give the forms so found, but a film with no such start may have missed as much."], "members": [{"member": "HfO2", "note": "The bare film that its change counts from is only metastable, 0.08 J/m² over one that has left the phase, in r²SCAN+rVV10.", "r²SCAN+rVV10": 632.7, "r²SCAN": 568.0, "PBEsol": 533.9, "LDA": 584.0, "one-shot HSE06": 546.3, "HSE06": 545.2}, {"member": "ZrO2", "note": "The bare film that its change counts from is only metastable, 0.08 J/m² over one that has left the phase, in r²SCAN+rVV10.", "r²SCAN+rVV10": 574.6, "r²SCAN": 514.2, "PBEsol": 494.3, "LDA": 544.7, "one-shot HSE06": 508.3, "HSE06": 508.1}, {"member": "Hf0.5Zr0.5O2", "note": "The bare film that its change counts from is only metastable, 0.07 J/m² over one that has left the phase, in r²SCAN+rVV10.", "r²SCAN+rVV10": 600.1, "r²SCAN": 537.5, "PBEsol": 512.5, "LDA": 563.1, "one-shot HSE06": 525.2, "HSE06": 524.0}], "agreement": {"margin": 3.0, "all methods": {"on_each_member's_sign": {"agree": 3, "disagree": 0}, "on_each_pair's_order": {"agree": 3, "disagree": 0}}, "r²SCAN against r²SCAN+rVV10": {"on_each_member's_sign": {"agree": 3, "disagree": 0}, "on_each_pair's_order": {"agree": 3, "disagree": 0}, "mean_difference": -62.6, "mean_absolute_difference_as_percent_of_the_mean_size": 10.4, "mean_absolute_difference_in_changes_between_members_as_percent_of_their_mean_size": 7.4}, "PBEsol against r²SCAN+rVV10": {"on_each_member's_sign": {"agree": 3, "disagree": 0}, "on_each_pair's_order": {"agree": 3, "disagree": 0}, "mean_difference": -88.9, "mean_absolute_difference_as_percent_of_the_mean_size": 14.8, "mean_absolute_difference_in_changes_between_members_as_percent_of_their_mean_size": 31.8}, "LDA against r²SCAN+rVV10": {"on_each_member's_sign": {"agree": 3, "disagree": 0}, "on_each_pair's_order": {"agree": 3, "disagree": 0}, "mean_difference": -38.5, "mean_absolute_difference_as_percent_of_the_mean_size": 6.4, "mean_absolute_difference_in_changes_between_members_as_percent_of_their_mean_size": 32.4}, "one-shot HSE06 against r²SCAN+rVV10": {"on_each_member's_sign": {"agree": 3, "disagree": 0}, "on_each_pair's_order": {"agree": 3, "disagree": 0}, "mean_difference": -75.9, "mean_absolute_difference_as_percent_of_the_mean_size": 12.6, "mean_absolute_difference_in_changes_between_members_as_percent_of_their_mean_size": 34.6}, "HSE06 against r²SCAN+rVV10": {"on_each_member's_sign": {"agree": 3, "disagree": 0}, "on_each_pair's_order": {"agree": 3, "disagree": 0}, "mean_difference": -76.7, "mean_absolute_difference_as_percent_of_the_mean_size": 12.7, "mean_absolute_difference_in_changes_between_members_as_percent_of_their_mean_size": 36.1}}}, {"quantity": "the film's gap, in eV", "methods_and_checks": ["Single points, in VASP unless another code is named, on r²SCAN+rVV10 structures that the learned potential PET-MAD searched, at 0 K with static nuclei. One-shot HSE06 is HSE06's energy and levels on r²SCAN+rVV10's orbitals, without self-consistency. The crystals' ionisation energies in HSE06, one-shot or self-consistent, against 9 from photoemission on oxides and GaN: 7% off on average (our mark is 10%), and 3 are too large in size; the changes between them are 71% off (mark 50%), and 24 of 27 go the right way. This missed our marks. A search with twice the effort, from another seed, found a lower form, by over 0.02 J/m², in 3 of 34 films with an ending or moved ions that keep their phase. The largest gain was 0.09 J/m², or 8% of their mean surface energy. The records give the forms so found, but a film with no such start may have missed as much. With hydrogen on the faces, the levels depend on which of several nearly tied arrangements is lowest. In 33 of our first 94 watered films with several forms, those within 0.1 eV of each other differed by over 0.5 eV in the vacuum's step, and by up to 1.9 eV, or 30% of an ionisation energy. One-shot gaps are wider than self-consistent ones by 10% in TiO2, 32% in CeO2, and within 5% of them in our other compounds that had both."], "members": [{"member": "HfO2", "note": "The bare film that its change counts from is only metastable, 0.08 J/m² over one that has left the phase, in r²SCAN+rVV10.", "r²SCAN+rVV10": 4.42, "one-shot HSE06": 5.44, "HSE06": 5.3}, {"member": "ZrO2", "note": "The bare film that its change counts from is only metastable, 0.08 J/m² over one that has left the phase, in r²SCAN+rVV10.", "r²SCAN+rVV10": 4.1, "one-shot HSE06": 5.29, "HSE06": 5.17}, {"member": "Hf0.5Zr0.5O2", "note": "The bare film that its change counts from is only metastable, 0.07 J/m² over one that has left the phase, in r²SCAN+rVV10.", "r²SCAN+rVV10": 4.34, "one-shot HSE06": 5.54, "HSE06": 5.43}], "agreement": {"margin": 0.05, "all methods": {"on_each_member's_sign": {"agree": 3, "disagree": 0}, "on_each_pair's_order": {"agree": 2, "disagree": 1}}, "one-shot HSE06 against r²SCAN+rVV10": {"on_each_member's_sign": {"agree": 3, "disagree": 0}, "on_each_pair's_order": {"agree": 2, "disagree": 1}, "mean_difference": 1.14, "mean_absolute_difference_as_percent_of_the_mean_size": 26.5, "mean_absolute_difference_in_changes_between_members_as_percent_of_their_mean_size": 56.2}, "HSE06 against r²SCAN+rVV10": {"on_each_member's_sign": {"agree": 3, "disagree": 0}, "on_each_pair's_order": {"agree": 2, "disagree": 1}, "mean_difference": 1.01, "mean_absolute_difference_as_percent_of_the_mean_size": 23.6, "mean_absolute_difference_in_changes_between_members_as_percent_of_their_mean_size": 65.6}}}, {"quantity": "the crystal's ionisation energy through the film's faces, as their mean, in eV", "methods_and_checks": ["Single points, in VASP unless another code is named, on r²SCAN+rVV10 structures that the learned potential PET-MAD searched, at 0 K with static nuclei. One-shot HSE06 is HSE06's energy and levels on r²SCAN+rVV10's orbitals, without self-consistency. The crystals' ionisation energies in HSE06, one-shot or self-consistent, against 9 from photoemission on oxides and GaN: 7% off on average (our mark is 10%), and 3 are too large in size; the changes between them are 71% off (mark 50%), and 24 of 27 go the right way. This missed our marks. A search with twice the effort, from another seed, found a lower form, by over 0.02 J/m², in 3 of 34 films with an ending or moved ions that keep their phase. The largest gain was 0.09 J/m², or 8% of their mean surface energy. The records give the forms so found, but a film with no such start may have missed as much. With hydrogen on the faces, the levels depend on which of several nearly tied arrangements is lowest. In 33 of our first 94 watered films with several forms, those within 0.1 eV of each other differed by over 0.5 eV in the vacuum's step, and by up to 1.9 eV, or 30% of an ionisation energy. One-shot gaps are wider than self-consistent ones by 10% in TiO2, 32% in CeO2, and within 5% of them in our other compounds that had both."], "members": [{"member": "HfO2", "note": "The bare film that its change counts from is only metastable, 0.08 J/m² over one that has left the phase, in r²SCAN+rVV10.", "r²SCAN+rVV10": 6.32, "one-shot HSE06": 7.07, "HSE06": 7.0}, {"member": "ZrO2", "note": "The bare film that its change counts from is only metastable, 0.08 J/m² over one that has left the phase, in r²SCAN+rVV10.", "r²SCAN+rVV10": 6.27, "one-shot HSE06": 7.01, "HSE06": 6.94}, {"member": "Hf0.5Zr0.5O2", "note": "The bare film that its change counts from is only metastable, 0.07 J/m² over one that has left the phase, in r²SCAN+rVV10.", "r²SCAN+rVV10": 6.27, "one-shot HSE06": 7.02, "HSE06": 6.95}], "agreement": {"margin": 0.05, "all methods": {"on_each_member's_sign": {"agree": 3, "disagree": 0}, "on_each_pair's_order": {"agree": 0, "disagree": 0, "too_close_to_tell": 3}}, "one-shot HSE06 against r²SCAN+rVV10": {"on_each_member's_sign": {"agree": 3, "disagree": 0}, "on_each_pair's_order": {"agree": 0, "disagree": 0, "too_close_to_tell": 3}, "mean_difference": 0.747, "mean_absolute_difference_as_percent_of_the_mean_size": 11.9, "mean_absolute_difference_in_changes_between_members_as_percent_of_their_mean_size": null}, "HSE06 against r²SCAN+rVV10": {"on_each_member's_sign": {"agree": 3, "disagree": 0}, "on_each_pair's_order": {"agree": 0, "disagree": 0, "too_close_to_tell": 3}, "mean_difference": 0.677, "mean_absolute_difference_as_percent_of_the_mean_size": 10.8, "mean_absolute_difference_in_changes_between_members_as_percent_of_their_mean_size": null}}}, {"quantity": "the energy of the change from the bare film, against free H2O at 0 K, in eV for each pair of charges", "methods_and_checks": ["Single points, in VASP unless another code is named, on r²SCAN+rVV10 structures that the learned potential PET-MAD searched, at 0 K with static nuclei. One-shot HSE06 is HSE06's energy and levels on r²SCAN+rVV10's orbitals, without self-consistency. It hasn't been checked against measurements. A search with twice the effort, from another seed, found a lower form, by over 0.02 J/m², in 3 of 34 films with an ending or moved ions that keep their phase. The largest gain was 0.09 J/m², or 8% of their mean surface energy. The records give the forms so found, but a film with no such start may have missed as much."], "members": [{"member": "HfO2", "note": "The bare film that its change counts from is only metastable, 0.08 J/m² over one that has left the phase, in r²SCAN+rVV10.", "r²SCAN+rVV10": -3.593, "r²SCAN": -3.39, "PBEsol": -3.175, "LDA": -3.542, "one-shot HSE06": -3.089, "HSE06": -3.076}, {"member": "ZrO2", "note": "The bare film that its change counts from is only metastable, 0.08 J/m² over one that has left the phase, in r²SCAN+rVV10.", "r²SCAN+rVV10": -3.028, "r²SCAN": -2.834, "PBEsol": -2.565, "LDA": -2.836, "one-shot HSE06": -2.477, "HSE06": -2.469}, {"member": "Hf0.5Zr0.5O2", "note": "The bare film that its change counts from is only metastable, 0.07 J/m² over one that has left the phase, in r²SCAN+rVV10.", "r²SCAN+rVV10": -3.115, "r²SCAN": -2.769, "PBEsol": -2.767, "LDA": -3.406, "one-shot HSE06": -2.331, "HSE06": -2.33}], "agreement": {"margin": 0.03, "all methods": {"on_each_member's_sign": {"agree": 3, "disagree": 0}, "on_each_pair's_order": {"agree": 2, "disagree": 1}}, "r²SCAN against r²SCAN+rVV10": {"on_each_member's_sign": {"agree": 3, "disagree": 0}, "on_each_pair's_order": {"agree": 2, "disagree": 1}, "mean_difference": 0.248, "mean_absolute_difference_as_percent_of_the_mean_size": 7.6, "mean_absolute_difference_in_changes_between_members_as_percent_of_their_mean_size": 26.9}, "PBEsol against r²SCAN+rVV10": {"on_each_member's_sign": {"agree": 3, "disagree": 0}, "on_each_pair's_order": {"agree": 3, "disagree": 0}, "mean_difference": 0.41, "mean_absolute_difference_as_percent_of_the_mean_size": 12.6, "mean_absolute_difference_in_changes_between_members_as_percent_of_their_mean_size": 20.4}, "LDA against r²SCAN+rVV10": {"on_each_member's_sign": {"agree": 3, "disagree": 0}, "on_each_pair's_order": {"agree": 3, "disagree": 0}, "mean_difference": -0.016, "mean_absolute_difference_as_percent_of_the_mean_size": 5.5, "mean_absolute_difference_in_changes_between_members_as_percent_of_their_mean_size": 85.5}, "one-shot HSE06 against r²SCAN+rVV10": {"on_each_member's_sign": {"agree": 3, "disagree": 0}, "on_each_pair's_order": {"agree": 2, "disagree": 1}, "mean_difference": 0.613, "mean_absolute_difference_as_percent_of_the_mean_size": 18.9, "mean_absolute_difference_in_changes_between_members_as_percent_of_their_mean_size": 49.6}, "HSE06 against r²SCAN+rVV10": {"on_each_member's_sign": {"agree": 3, "disagree": 0}, "on_each_pair's_order": {"agree": 2, "disagree": 1}, "mean_difference": 0.62, "mean_absolute_difference_as_percent_of_the_mean_size": 19.1, "mean_absolute_difference_in_changes_between_members_as_percent_of_their_mean_size": 47.4}}}, {"quantity": "the mean surface stress, in N/m", "methods_and_checks": ["Single points, in VASP unless another code is named, on r²SCAN+rVV10 structures that the learned potential PET-MAD searched, at 0 K with static nuclei. One-shot HSE06 is HSE06's energy and levels on r²SCAN+rVV10's orbitals, without self-consistency. It hasn't been checked against measurements. A search with twice the effort, from another seed, found a lower form, by over 0.02 J/m², in 3 of 34 films with an ending or moved ions that keep their phase. The largest gain was 0.09 J/m², or 8% of their mean surface energy. The records give the forms so found, but a film with no such start may have missed as much."], "members": [{"member": "HfO2", "note": "The bare film that its change counts from is only metastable, 0.08 J/m² over one that has left the phase, in r²SCAN+rVV10.", "r²SCAN+rVV10": 2.99}, {"member": "ZrO2", "note": "The bare film that its change counts from is only metastable, 0.08 J/m² over one that has left the phase, in r²SCAN+rVV10.", "r²SCAN+rVV10": 2.77}, {"member": "Hf0.5Zr0.5O2", "note": "The bare film that its change counts from is only metastable, 0.07 J/m² over one that has left the phase, in r²SCAN+rVV10.", "r²SCAN+rVV10": 3.02}]}, {"quantity": "the vacuum's level beside the polarisation's negative face, over that beside its positive one, in eV", "methods_and_checks": ["Single points, in VASP unless another code is named, on r²SCAN+rVV10 structures that the learned potential PET-MAD searched, at 0 K with static nuclei. One-shot HSE06 is HSE06's energy and levels on r²SCAN+rVV10's orbitals, without self-consistency. It hasn't been checked against measurements. A search with twice the effort, from another seed, found a lower form, by over 0.02 J/m², in 3 of 34 films with an ending or moved ions that keep their phase. The largest gain was 0.09 J/m², or 8% of their mean surface energy. The records give the forms so found, but a film with no such start may have missed as much. With hydrogen on the faces, the levels depend on which of several nearly tied arrangements is lowest. In 33 of our first 94 watered films with several forms, those within 0.1 eV of each other differed by over 0.5 eV in the vacuum's step, and by up to 1.9 eV, or 30% of an ionisation energy."], "members": [{"member": "HfO2", "note": "The bare film that its change counts from is only metastable, 0.08 J/m² over one that has left the phase, in r²SCAN+rVV10.", "r²SCAN+rVV10": -0.12, "r²SCAN": -0.12, "PBEsol": -0.1, "LDA": -0.07}, {"member": "ZrO2", "note": "The bare film that its change counts from is only metastable, 0.08 J/m² over one that has left the phase, in r²SCAN+rVV10.", "r²SCAN+rVV10": 0.01, "r²SCAN": 0.01, "PBEsol": 0.03, "LDA": 0.05}, {"member": "Hf0.5Zr0.5O2", "note": "The bare film that its change counts from is only metastable, 0.07 J/m² over one that has left the phase, in r²SCAN+rVV10.", "r²SCAN+rVV10": -0.03, "r²SCAN": -0.04, "PBEsol": -0.01, "LDA": 0.02}], "agreement": {"margin": 0.05, "all methods": {"on_each_member's_sign": {"agree": 1, "disagree": 0, "too_close_to_tell": 2}, "on_each_pair's_order": {"agree": 2, "disagree": 0, "too_close_to_tell": 1}}, "r²SCAN against r²SCAN+rVV10": {"on_each_member's_sign": {"agree": 1, "disagree": 0, "too_close_to_tell": 2}, "on_each_pair's_order": {"agree": 2, "disagree": 0, "too_close_to_tell": 1}, "mean_difference": -0.00333, "mean_absolute_difference_as_percent_of_the_mean_size": 6.2, "mean_absolute_difference_in_changes_between_members_as_percent_of_their_mean_size": 7.7}, "PBEsol against r²SCAN+rVV10": {"on_each_member's_sign": {"agree": 1, "disagree": 0, "too_close_to_tell": 2}, "on_each_pair's_order": {"agree": 2, "disagree": 0, "too_close_to_tell": 1}, "mean_difference": 0.02, "mean_absolute_difference_as_percent_of_the_mean_size": 37.5, "mean_absolute_difference_in_changes_between_members_as_percent_of_their_mean_size": 0.0}, "LDA against r²SCAN+rVV10": {"on_each_member's_sign": {"agree": 1, "disagree": 0, "too_close_to_tell": 2}, "on_each_pair's_order": {"agree": 2, "disagree": 0, "too_close_to_tell": 1}, "mean_difference": 0.0467, "mean_absolute_difference_as_percent_of_the_mean_size": 87.5, "mean_absolute_difference_in_changes_between_members_as_percent_of_their_mean_size": 7.7}}}, {"quantity": "the polar shift in the film's middle, as a percentage of the crystal's", "methods_and_checks": ["Single points, in VASP unless another code is named, on r²SCAN+rVV10 structures that the learned potential PET-MAD searched, at 0 K with static nuclei. One-shot HSE06 is HSE06's energy and levels on r²SCAN+rVV10's orbitals, without self-consistency. It hasn't been checked against measurements. A search with twice the effort, from another seed, found a lower form, by over 0.02 J/m², in 3 of 34 films with an ending or moved ions that keep their phase. The largest gain was 0.09 J/m², or 8% of their mean surface energy. The records give the forms so found, but a film with no such start may have missed as much. With hydrogen on the faces, the levels depend on which of several nearly tied arrangements is lowest. In 33 of our first 94 watered films with several forms, those within 0.1 eV of each other differed by over 0.5 eV in the vacuum's step, and by up to 1.9 eV, or 30% of an ionisation energy."], "members": [{"member": "HfO2", "note": "The bare film that its change counts from is only metastable, 0.08 J/m² over one that has left the phase, in r²SCAN+rVV10.", "r²SCAN+rVV10": 116.0}, {"member": "ZrO2", "note": "The bare film that its change counts from is only metastable, 0.08 J/m² over one that has left the phase, in r²SCAN+rVV10.", "r²SCAN+rVV10": 119.0}, {"member": "Hf0.5Zr0.5O2", "note": "The bare film that its change counts from is only metastable, 0.07 J/m² over one that has left the phase, in r²SCAN+rVV10.", "r²SCAN+rVV10": 119.0}]}]}